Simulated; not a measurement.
{"formula": "Pr3ReO8", "space_group": "P2_1/c", "property": "refractive index and optical absorption", "method": {"name": "r²SCAN by independent particles, moved to HSE06's gap, without excitons, local fields, phonons or spin–orbit coupling", "program": "our DFT code", "known_error": "We have no test with 4f electrons held in the core, and in our tests on 54 other crystals with direct gaps over 1.2 eV, it missed the refractive index measured below the gap by 3% on average."}, "notes": ["If p, d or f levels of Re form a band edge, spin–orbit coupling mixes them, which can brighten a weak or forbidden transition, though not one that parity forbids, and can shrink the spread between polarisations. The 4f electrons of Pr are held in the core, so every transition from or to them is missing, and the real crystal can absorb light below these onsets.", "The onsets share the error of HSE06's gap. In our tests on 25 oxides of early transition metals to which it gave 2 to 4 eV, HSE06 missed the measured gap, mostly an edge of absorption, by 0.4 eV on average, and was usually too wide.", "The remaining notes are on the crystal's structure and ground state.", "Pr is calculated as trivalent, with its 4f electrons held in the core, so their moment and levels are left out. Its PAW file is pslibrary's, regenerated with an added f projector that was set by agreement with VASP.", "Pr's filled 4f level can really lie above the anions' bands, and narrow the gap greatly.", "The gap in r²SCAN is usually too narrow, unless a real 4f level lies inside it.", "The ground state's values with spin–orbit coupling are our DFT code's without it, plus the changes that VASP finds in r²SCAN, since our DFT code can't add it with our PAW files that hold 4f electrons in the core."], "caution": "Some of these results are doubtful; see the notes after them.", "structure": {"cell": {"a": 7.51, "b": 6.207, "c": 15.036, "beta": 110.52}, "sites": [["Pr", "4e", 0.0987, 0.2394, 0.2003], ["Pr", "4e", 0.1614, 0.2041, 0.4467], ["Pr", "4e", 0.3968, 0.6886, 0.334], ["Re", "4e", 0.3205, 0.7449, 0.091], ["O", "4e", 0.0976, 0.701, 0.9849], ["O", "4e", 0.1456, 0.0279, 0.8391], ["O", "4e", 0.1719, 0.658, 0.1676], ["O", "4e", 0.1834, 0.5279, 0.8269], ["O", "4e", 0.2536, 0.0376, 0.0954], ["O", "4e", 0.373, 0.0456, 0.5907], ["O", "4e", 0.4714, 0.7014, 0.5226], ["O", "4e", 0.476, 0.2056, 0.7926]], "relaxed_in": "r²SCAN", "starting_structure": "a measured one from the Crystallography Open Database"}, "values": {"refractive_index_at_long_wavelengths": 2.31, "electronic_permittivity": 5.34, "refractive_index_at_589_nm": 2.44, "refractive_index_at_589_nm_by_polarisation": {"nearly perpendicular to the ab plane": 2.42, "at 6° from a": 2.44, "along b": 2.47}, "birefringence_at_long_wavelengths": 0.04, "birefringence_at_589_nm": 0.049, "abbe_number": 12, "onset_of_direct_absorption_at_1_per_μm_eV": 3.17, "onset_above_band_gap_eV": 0.08, "onset_of_direct_absorption_at_10_per_μm_eV": 3.44, "direct_absorption_at_589_nm_per_μm": 0, "efficiency_of_an_ideal_solar_cell_0.5_μm_thick_by_direct_absorption_percent": 2.8}, "ground_state": {"method": "r²SCAN", "program": "our DFT code", "energy_above_hull_meV_per_atom": 0, "magnetic_order_without_4f_moments": "none"}, "notes_on_the_results": {"notes": ["Every transition is moved up by 0.89 eV, which makes the least direct gap 3.13 eV, as in HSE06. The band gap in HSE06 is 3.09 eV, and without phonons nothing is absorbed between the two.", "The transition across r²SCAN's least direct gap, at Γ, is weak: its Kane energy 2|p|²/m is 0.07 eV, as a mean over polarisations. The first transition at that point whose mean Kane energy is 1 eV or more lies 1.52 eV higher.", "Some polarisation reaches 1 per μm at 3.14 eV, and at 3.26 eV all of them do, a spread of 0.12 eV. The first polarisation lies along b and the last at 5° from c, 90° apart.", "Up to 10 eV, the mean ε₂, smoothed by 0.1 eV, has peaks of 6.6 at 4.2 eV and 1.8 at 6.6 eV.", "Sunlight (AM1.5G) offers 1.4 mA/cm² above the band gap of 3.09 eV, of which a film 500 nm thick on a mirror, with no reflection at its front, absorbs 1.1. With only the radiative loss of a perfect absorber with that gap, a film's efficiency would be 2.8%.", "Spin–orbit coupling, which is left out, narrows the least direct gap by an estimated 0.12 eV, and may move the onsets by as much.", "The remaining notes are on the crystal's structure and ground state.", "Learned potentials relaxed some other structures of this formula and put them higher, and DFT didn't calculate them, so one may still be lower."]}, "run_times": {"this_property": ["Our DFT code, HSE06 single point with band energies (48 atoms, 18 k-points, bands at 7 k-points): 15 min on 32 vCPUs (AMD EPYC).", "Our DFT code, r²SCAN single point with independent-particle optics, 2 runs (48 atoms, 32 k-points): 44 s (1 k-point for the optics, 148 empty bands) and 18 min (221 empty bands, k·p interpolation between the k-points) on 16 vCPUs (AMD EPYC).", "Together these used 13 vCPU-hours."]}}